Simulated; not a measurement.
{"formula": "EuZn2P2", "space_group": "P-3m1", "property": "the elastic constants, and the bulk, shear and Young's moduli, in HSE06+D3", "method": {"name": "small strains in HSE06, starting from the crystal as relaxed in HSE06+D3", "program": "dft", "run_in": "HSE06+D3", "as_run": ["The DFT code strained the relaxed crystal in HSE06+D3. Its stresses aren't corrected for its coarse k-mesh, since r²SCAN may not hold this insulator's state."], "in_general": "The crystal is relaxed in HSE06, with D3 dispersion if its ground state is in HSE06+D3 or has layers, chains or molecules, and strained slightly along each independent direction, in its magnetic order. Each cell's atoms are relaxed on a coarse k-mesh, and r²SCAN's change of stress on a fine one corrects for that, except in magnetic, correlated or nearly gapless insulators. The moduli are Hill's means at 0 K. The DFT code relaxes the crystal and each strained cell's atoms, and gives the stresses. Our own scripts combine them and fit the constants."}, "notes": ["The DFT code strained the relaxed crystal in HSE06+D3. Its stresses aren't corrected for its coarse k-mesh, since r²SCAN may not hold this insulator's state."], "values": {"bulk_modulus_in_HSE06+D3_in_GPa": 77, "shear_modulus_in_HSE06+D3_in_GPa": 53, "Young's_modulus_in_HSE06+D3_in_GPa": 130}, "structure": {"cell": {"a": 4.019, "c": 6.853}, "sites": [["Eu", "1a", 0, 0, 0], ["Zn", "2d", "1/3", "2/3", 0.369], ["P", "2d", "1/3", "2/3", 0.732]], "relaxed_in": "HSE06+D3", "starting_structure": "a calculated one from the Materials Project"}, "notes_on_the_results": {"notes": ["Elastic constants in GPa (atoms relaxed under strains of about 1%, x along a and y in the plane of a and b): C₁₁ = 165, C₁₂ = 39.0, C₁₃ = 38.3, C₃₃ = 134, C₄₄ = 47.1, C₁₄ = 11.1.", "A polycrystal, by Hill's mean: bulk modulus 76.9 GPa, shear modulus 53.2 GPa, Young's modulus 130 GPa, Poisson's ratio 0.22."]}, "run_times": {"this_calculation": ["HSE06+D3 relaxation in a fixed cell for the elastic constants, 5 runs (5 atoms, 144 k-points, spin-polarised): from 23 s (3 steps) to 36 s (4 steps) on 16 vCPUs, summing to 2.5 min."]}}